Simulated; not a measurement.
{"formula": "Y6In2O", "space_group": "Fm-3m", "property": "plasma frequency and Fermi velocity", "method": {"name": "r²SCAN", "program": "The DFT code and BoltzTraP2 26.3.1", "known_error": "In our tests on 28 metals, its plasma frequencies missed the measured ones by 13% in the median and were mostly too high, most of all in the magnets Fe and FeSn, at 1.7 and 2.6 times the measured."}, "notes": ["BoltzTraP2 interpolated the bands from 45 irreducible k-points. The sums over the Fermi surface are at 300 K, without spin–orbit coupling. The plasma frequency is Drude's, unscreened. All electrons are taken to have one mean free path λ, which isn't calculated. Correlations that make electrons heavier are left out.", "These are the figures of the magnetic order that is given, and can change much with that order."], "caution": "The crystal's structure or ground state is in some doubt; see the notes after the results.", "values": {"plasma_frequency_eV": 2.24, "rms_fermi_velocity_1e5_m_per_s": 2.61, "resistivity_times_mean_free_path_1e-16_ohm_m2": 27.2, "spin_polarisation_of_current_percent": 44}, "structure": {"cell": {"a": 9.701}, "sites": [["Y", "24e", 0.2492, 0, 0], ["In", "8c", 0.25, 0.25, 0.25], ["O", "4a", 0, 0, 0]], "relaxed_in": "r²SCAN", "starting_structure": "a calculated one from the Alexandria database"}, "ground_state": {"method": "r²SCAN", "program": "dft", "energy_above_hull_meV_per_atom": 57, "magnetic_order": "ferromagnetic", "kind_of_order_is_decided_in_this_method": false}, "notes_on_the_results": {"notes": ["The mean plasma frequency is 1.89 eV for the majority spin and 1.19 eV for the minority spin, which add in squares. In these sums the two spins have 0.58 and 0.14 states per eV and atom, with root-mean-square velocities of 2.46 and 3.14 × 10⁵ m/s. With one relaxation time, the current's spin polarisation is 44%, in favour of the majority spin.", "The remaining notes are on the crystal's structure and ground state.", "The magnetic order is undecided, since the lowest states are too close to rank with confidence. DFT often gives a metal weak moments that the real one lacks, so this one's may not be real."]}, "run_times": {"this_property": ["r²SCAN single point with band energies (9 atoms, 432 k-points, bands at 20 k-points, spin-polarised): 24 s on 4 vCPUs (AMD EPYC).", "r²SCAN single point with band energies, 2 runs (9 atoms, 432 k-points, spin-polarised): 7 s (bands at 45 k-points) and 27 s (bands at 320 k-points) on 16 vCPUs (AMD EPYC).", "BoltzTraP2, band interpolation and Boltzmann transport, 2 runs (9 atoms, 12 bands): 5 s (20 irreducible k-points) and 5 s (45 irreducible k-points) on 4 vCPUs (AMD EPYC).", "Together these used 11 vCPU-minutes."]}}